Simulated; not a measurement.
{"material": "amorphous Si₄₂Al₃₁B₁₆Mg₁₁ oxide", "nominal_atomic_percent": {"Al": 11.68, "B": 6.03, "Mg": 4.14, "O": 62.34, "Si": 15.82}, "how_its_cells_were_made": "The learned potential PET-MAD-S 1.6 cooled 6 melts of about 101 atoms (starting temperature 4000 to 4400 K) at 110 to 120 K/ps, with its pressure corrected to DFT's, to 45% of their starting temperature, and then to 300 K in a few ps. VASP, in r²SCAN+rVV10 without spin, then relaxed each glass's atoms and volume at 0 K. Springs kept the hot anions from pairing. So fast a quench leaves more disorder than a real glass has, and the composition may really crystallise or unmix.", "caution": "Some of these results are doubtful; see the notes after them.", "cell": "Number 5 of 6. One cell's values scatter about the glass's.", "atoms_in_the_cell": {"Al": 11, "B": 7, "Mg": 4, "O": 63, "Si": 16}, "structure": {"method": "A learned potential's quench, last relaxed in r²SCAN+rVV10 by our DFT code.", "cubic_cell_side_angstrom": 10.857, "positions_angstrom": {"Al": [[9.72, 9.8, 1.17], [0.34, 2.29, 4.06], [3.3, 9.18, 10.26], [10.43, 5.12, 4.68], [0.25, 9.76, 5.15], [4.01, 6.92, 0.91], [3.64, 7.19, 8.29], [0.6, 0.12, 9.98], [2.28, 3.15, 1.98], [7.0, 10.58, 3.01], [9.56, 3.84, 1.84]], "B": [[5.81, 6.41, 2.2], [8.74, 8.97, 4.24], [1.41, 5.53, 0.78], [5.66, 0.19, 10.58], [2.85, 3.07, 4.71], [10.61, 0.47, 7.28], [3.85, 8.41, 4.86]], "Mg": [[0.97, 8.78, 8.21], [0.31, 5.46, 7.9], [3.01, 5.85, 3.51], [8.51, 1.31, 0.56]], "O": [[2.54, 5.93, 1.45], [3.34, 7.13, 5.21], [10.48, 4.35, 6.31], [8.04, 0.44, 7.85], [0.49, 10.15, 1.76], [10.67, 3.95, 3.32], [1.62, 9.53, 10.04], [3.4, 8.98, 8.08], [1.21, 1.73, 10.29], [8.34, 8.86, 8.75], [1.12, 1.87, 2.47], [0.48, 4.13, 9.17], [6.91, 6.19, 2.98], [5.76, 3.34, 2.15], [8.34, 3.0, 7.03], [5.86, 1.34, 0.5], [6.18, 4.68, 8.07], [10.6, 1.84, 7.43], [7.27, 3.87, 4.22], [4.0, 2.78, 5.38], [9.55, 8.11, 1.1], [4.31, 2.86, 8.04], [6.11, 1.73, 6.49], [9.98, 8.73, 4.23], [3.0, 0.09, 2.31], [3.37, 8.88, 3.7], [9.27, 5.48, 1.52], [5.19, 3.77, 10.43], [0.5, 6.35, 0.25], [4.6, 9.13, 5.7], [6.41, 5.85, 5.6], [1.27, 8.6, 6.03], [2.11, 6.57, 7.44], [3.58, 8.68, 1.15], [10.14, 10.63, 6.23], [6.66, 1.29, 3.65], [3.53, 7.32, 10.02], [6.73, 2.34, 8.96], [4.56, 6.62, 2.76], [1.08, 6.11, 4.86], [2.89, 3.85, 3.52], [5.52, 9.92, 2.42], [1.66, 2.64, 5.14], [1.27, 4.1, 0.8], [0.39, 10.63, 8.25], [9.91, 2.93, 0.33], [5.95, 9.77, 7.82], [4.49, 10.49, 10.28], [0.99, 0.14, 4.18], [7.54, 9.33, 4.24], [5.75, 6.53, 0.84], [9.74, 2.17, 4.96], [3.52, 2.5, 1.07], [6.9, 10.56, 10.13], [7.86, 6.62, 7.58], [8.38, 10.65, 1.95], [10.41, 7.33, 8.01], [8.27, 2.68, 2.11], [8.91, 5.92, 4.6], [8.94, 6.52, 9.96], [3.89, 0.48, 6.93], [5.14, 6.93, 7.58], [9.82, 0.0, 10.62]], "Si": [[9.82, 2.84, 6.42], [4.48, 9.83, 7.16], [6.4, 6.03, 7.2], [3.97, 9.65, 2.39], [0.45, 3.14, 10.37], [1.43, 0.22, 2.61], [9.72, 6.64, 0.53], [6.97, 2.75, 3.1], [8.88, 7.35, 8.58], [7.38, 5.48, 4.35], [1.85, 7.1, 5.89], [7.31, 10.07, 8.64], [4.52, 1.96, 6.69], [7.34, 1.87, 7.53], [5.06, 2.73, 0.84], [5.56, 3.48, 8.9]]}}, "density": {"method": "The volume that VASP's r²SCAN+rVV10 gave after the learned potential's quench.", "known_error": "It was 4% from the measured density (root mean square) in 45 oxide glasses and dense films.", "g_per_cm3": 2.5}, "thermal_conductivity": {"method": "Calculated by the harmonic theory of Allen and Feldman, in r²SCAN+rVV10 without spin, by our plane-wave PAW DFT code. That relaxed the cell's atoms again at its volume, to 0.003 eV/Å, and found its force constants by perturbation theory, at 500 eV and Γ. They were interpolated to 4×4×4 wavevectors, with the long-ranged forces of the Born charges. A mode's diffusivity sums its couplings to the others by the heat flux, and we gave that sum's delta function a Gaussian's standard deviation of 1.5 meV, which is four spacings of the lower half of the modes. The modes have Bose–Einstein statistics, and the structure is frozen at every temperature. Anharmonicity, the long free paths of sound waves, any electrons' heat and a film's interfaces are left out.", "known_error": "It usually reads low, and it failed its check on films. For about 55 bulk oxide glasses at room temperature, it gave a median 0.8 of the measured value, and 0.65 to 1.1 for eight in ten. About a quarter of those were measured as diffusivities, which we multiplied by our own heat capacities. For 19 oxide and nitride films the median was 0.8 too, but that range was 0.5 to 1.6, and it predicted the changes between one laboratory's films no better than assuming none. In–Zn and In–Ga–Zn oxides read 0.45 to 0.75, and no oxide of Hf or Zr could be checked. Other temperatures are nearly unchecked, and the cold values can be much lower still, as Si₃N₄'s was at 100 K.", "at_300_k_w_per_m_k": 0.936, "along_x_y_and_z_at_300_k_w_per_m_k": [0.904, 1.0, 0.898], "by_temperature_w_per_m_k": {"100 K": 0.448, "150 K": 0.637, "200 K": 0.77, "250 K": 0.865, "300 K": 0.936, "400 K": 1.03, "500 K": 1.09, "600 K": 1.12}}, "dielectric_response": {"method": "Perturbation theory in r²SCAN+rVV10 by our DFT code, on a shifted 2×2×2 mesh, with the ions' part from the harmonic modes at Γ. One soft mode can dominate that part in a cell.", "known_error": "These weren't themselves checked against measurements. In 356 oxide cells both constants were a median 2% above those of a method in VASP, whose static constant erred by about 25% against measured oxides. That one was 1.6 to 1.8 times too high for five of nine films with much La or Zr, and only 0.4 to 0.6 of the four highest measured constants, those of Nb₂O₅, SrTa₂O₆, LaLuO₃ and a bismuth borate.", "electronic_dielectric_constant": 2.39, "static_dielectric_constant": 5.55, "mean_born_charges_e": {"Al": 2.68, "B": 2.11, "Mg": 2.07, "O": -1.65, "Si": 3.2}}, "notes_on_the_results": {"caution": ["In this cell, as last relaxed in r²SCAN+rVV10 by our DFT code, boron has only two neighbours within 2 Å at 1 of 7 sites. The learned potential's fast quench often leaves such atoms, which a real glass needn't have. In r²SCAN+rVV10, cells with them typically have a harmonic mode at 1,800 to 2,100 cm⁻¹, which cells without them lack."]}, "run_times": ["r²SCAN+rVV10 relaxation, perturbation theory with a field and Allen–Feldman sums in our DFT code (101 atoms): 407 s on 16 vCPUs (AMD EPYC)."]}